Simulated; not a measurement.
{"formula": "La3InO6", "space_group": "Cmc2_1", "property": "point defect", "of": {"defect": "Mg on In's site"}, "method": {"name": "DD-RSH-CAM supercell at one k-point, with the atoms held where r²SCAN left them after a search in PBEsol, and corrected for its size", "program": "VASP 6.6.1, with our DFT code for the band gap and the permittivities, and pydefect 0.10.1 for the correction", "known_error": "Four deep acceptors' levels were 0.4 to 1.2 eV deeper than measured."}, "notes": ["Charges from +1 to −1 were calculated, in a supercell of 60 atoms whose images lie 9.6 Å apart. There, at one mean-value k-point, away from Γ, VASP relaxed ten defect structures with PBEsol, and then, with r²SCAN, the best at each charge that the defect held. A relaxation stops, often at its first step in the second functional, once it is predicted to gain under 4 meV more in the first or 8 meV in the second, and that gain is counted. One that runs out of steps may have up to 50 meV left. The size correction (after Kumagai and Oba) uses a static permittivity of 17.3 to 18.4 by axis.", "This Mg has no valence electron left to give once the defect's charge is −1, so at +1 the further holes are on the host's atoms. Only the nearest neighbours are listed, so longer bonds may be left out.", "The remaining notes are on the crystal's structure and ground state.", "The gap in r²SCAN is typically 20 to 30% too narrow, by our tests."], "caution": "Some of these results are doubtful; see the notes after them.", "values": {"host_band_gap_eV": 5.44, "stable_charges": [1, 0, -1], "transition_levels": [{"charges": "+1/0", "above_valence_band_eV": 1.41, "below_conduction_band_eV": 4.03}, {"charges": "0/-1", "above_valence_band_eV": 2.01, "below_conduction_band_eV": 3.42}]}, "structure": {"cell": {"a": 9.466, "b": 11.902, "c": 5.842}, "sites": [["La", "4a", 0, 0.1034, 0], ["La", "8b", 0.1958, 0.3934, 0.0432], ["In", "4a", 0, 0.314, 0.5678], ["O", "4a", 0, 0.2823, 0.2256], ["O", "4a", 0, 0.4681, 0.734], ["O", "8b", 0.1594, 0.0135, 0.2732], ["O", "8b", 0.1595, 0.2365, 0.7569]], "relaxed_in": "r²SCAN", "starting_structure": "a calculated one from the Alexandria database"}, "ground_state": {"method": "r²SCAN", "program": "our DFT code", "energy_above_hull_meV_per_atom": 29, "magnetic_order": "none"}, "notes_on_the_results": {"notes": ["VASP then ran DD-RSH-CAM on three of the defect's structures and on the perfect cell, with the atoms held. Those are the states that were stable in r²SCAN or might become so, and the hybrid hasn't tested any other charge. The valence-band top is the perfect cell's highest level, moved by r²SCAN's step from its k-point to the true top, and the gap of 5.4 eV is DD-RSH-CAM's by our DFT code. DD-RSH-CAM's share of exact exchange falls from 100% at short range to 24% at long range, which is the inverse of the crystal's electronic permittivity, and is half way between at 0.3 Å.", "As the Fermi level rises through the gap, the defect's charge goes from +1 to 0, then −1. (+1/0) lies 1.41 eV above the valence-band top and 4.03 eV below the conduction-band bottom. (0/−1) lies 2.01 eV above the valence-band top and 3.42 eV below the conduction-band bottom.", "Counting from the valence-band top, the study from r²SCAN's energies, in HSE06's gap of 4.3 eV, has (+1/0) at 0.47 eV; (0/−1) at 0.92 eV. That puts (+1/0) 3.81 eV and (0/−1) 3.36 eV below HSE06's conduction-band bottom.", "At a charge of −1, it has 4 O at 2.00 Å, where In had 4 O at 2.03 to 2.09 Å. At a charge of 0, with one unpaired electron and 81% of the atoms' spin on one O, it has 4 O at 1.96 to 2.10 Å, where In had 4 O at 2.03 to 2.09 Å. At a charge of +1, it has 4 O at 1.96 to 2.05 Å, where In had 4 O at 2.03 to 2.09 Å, and lies 0.4 Å off the site, and one O atom has moved 1.4 Å off its site, and two O have formed a bond of 1.53 Å.", "At a charge of +1, DD-RSH-CAM leaves a force of 1.8 eV/Å, net of any in the perfect cell, on an atom, so that state might gain up to some tenths of an eV by relaxing.", "In the study in r²SCAN, the last hole at a charge of +1 is bound hardly more deeply, if at all, than one that traps itself in the perfect crystal, which gains 0.50 eV with its self-interaction avoided. So it may belong or pass to the host, and that charge may not be stable. In our tests on nine oxides of Zn, Cd or main-group metals, DD-RSH-CAM's gap was always wider than the measured one, by 0.7 eV on average. So this gap may be too wide, and levels may lie nearer one edge or both than is given."]}, "run_times": {"this_property": ["Our DFT code, r²SCAN DFPT permittivity and Born charges with their ground state (20 atoms, 32 k-points, further k-points of its own for the field's response): 21 s on 16 vCPUs (AMD EPYC).", "Our DFT code, RPA@r²SCAN dielectric matrix at one q-point with its ground state (20 atoms, 2 k-points, 1,373 empty bands, 150 eV screening cutoff): 35 s on 16 vCPUs (AMD EPYC).", "Our DFT code, DD-RSH-CAM single point (20 atoms, 16 k-points): 57 s on 16 vCPUs (Intel Xeon 6975P-C).", "Our DFT code, DD-RSH-CAM's screened stand-in single point with band energies (20 atoms, 16 k-points, bands at 2 k-points): 1.8 min on 16 vCPUs (Intel Xeon).", "Our DFT code, r²SCAN single point (20 atoms, 32 k-points): 20 s on 4 vCPUs (Intel Xeon Platinum 8488C).", "Our DFT code, HSE06 single point with band energies (20 atoms, 16 k-points, bands at 2 k-points): 47 s on 16 vCPUs (AMD EPYC 9R45).", "Our DFT code, r²SCAN single point with band energies (20 atoms, 54 k-points, bands at 4 k-points): 64 s on 4 vCPUs (AMD EPYC 7R43).", "Our DFT code, r²SCAN DFPT Γ-point phonons, permittivity and Born charges with their ground state (20 atoms, 32 k-points, further k-points of its own for the field's response): 1.7 min on 16 vCPUs (AMD EPYC).", "pydefect, finite-size charge corrections, 11 runs: 2 to 4 s each on 4 vCPUs, summing to 34 s.", "Its runs, timed or not, include those on the perfect crystal, and the semilocal search for the defect's structures."]}}